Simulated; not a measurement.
{"what": "Modifying a surface, as before an etch: added HBr, on a rearranged form of bare β-Si₃N₄(0001)", "coverage": "7 HBr molecules in the cell, which is 4.7 per nm², or 7/3 for each (1×1) cell of the unreconstructed face", "series": "The coverage changes, through 1, 2, 4, 7, 9 and 14 in the cell.", "method": "Plane-wave PAW DFT in our DFT code, with a smooth cutoff centred on 570 eV, a Γ-centred 2×2 mesh, a dipole correction, and Gaussian smearing of 0.02 eV, extrapolated to zero. Slabs and gases were relaxed in r²SCAN+rVV10. RPBE, rev-vdW-DF2 and HSE06 are single points on the r²SCAN+rVV10 structures and lattice, and of those only rev-vdW-DF2 has dispersion. The cell keeps the untreated lattice, so a modified layer can be strained. Energies have no zero-point, thermal or spin–orbit terms, and none is a barrier. Each slab's energy had a search for lower electronic states, spin-polarised ones included (a lighter one in HSE06). Each gas is the lowest of a few shapes, in each functional's own lowest spin, which needn't be the measured ground state.", "starting_surface": "H₁₈N₆₀Si₄₅, over 149.9 Å². The slab was cut from the bulk crystal, with five atomic planes. Its lowest layers are held at the bulk's places, and their cut bonds are capped with H. Its top was annealed with the learned potential PET-MAD-S 1.6, and r²SCAN+rVV10 then chose among several forms. This is the cleaved face, whose threefold Si and twofold N atoms have states in the gap. The crystal's own narrow channels run straight through the slab, to its held back. All that, and any count in its name, describes the surface as it was first made. A further search with nothing added, on learned potentials and then in DFT, found a rearranged form, which is the start here. Its energy against the first, in eV a cell, is -1.51 in r²SCAN+rVV10, -1.93 in RPBE and -1.71 in rev-vdW-DF2. Back bonds broken: 3 Si–N. New ones: 9 Si–N. Pairs of tetrahedra that share an edge, which may be unusually reactive: 9, against 0 at first. Atoms other than H, N, O, S and halogens that lie over 1.2 Å from the first places that they best match: 3 Si (up to 2.2 Å). A real surface needn't have this form.", "search": "Basin hopping with short anneals, on the learned potentials PET-MAD-XS and PET-MAD-S (1.6), which have no spin, tried 11,345 structures, with the added atoms on the surface, in its bonds and beneath it. From the lowest, 200 more were tried on another learned potential. The lowest from a search that began on the surface as it was first made was a start and a candidate too. The lowest structures with other added elements were also tried here, first on a learned potential. The surface's own atoms could move, but none was added or lost. A structure didn't count if a molecule had come off (but for a hydride that hydrogen bonds hold), if two like added atoms had bonded, if one lay among the held atoms, or if it stood over 6 Å above the starting top. DFT calculated 19 of them and relaxed 14, with PET-MAD-S choosing the optimiser's steps. The lowest in this cell needn't be the real surface's form, nor one that it can reach.", "known_errors": "This surface's values haven't been checked against measurements. On elemental metals, r²SCAN+rVV10 overbound 14 measured adatoms by a mean 12% of their bonds (0.41 eV), and RPBE erred by 5%. Against nine measured enthalpies of reactions among main-group gases, the bare electronic energies were off by a mean 2% (0.16 eV) in r²SCAN+rVV10, 8% in RPBE, 5% in rev-vdW-DF2 and 2% in HSE06. Against four of tungsten's fluorides, which also lack spin–orbit coupling, r²SCAN+rVV10 overbound by a mean 7% (0.9 eV). Removal energies haven't been checked against measurements, and aren't etch rates. They can jump by several eV between coverages, with how well the hole heals. Of about 1,600 whose remaining atoms another calculation also reached, a fifth were over 10% lower with the rest in its lowest known form. RPBE's removal energies can be far below the others'. In one test each on Si, TiN and HfO₂, relaxing the slabs in RPBE at its own volume raised them by 1, 5 and 19% (up to 0.65 eV), which closed under a fifth of that difference. A second search, twice as hard and from another seed, ended over 0.05 eV a cell above or below the first in 3 of 78 plain overlayers, and in 33 of 76 rebuilt layers. Those 33 differed by a median 3% of the mean reaction energy (0.04 eV), and four by over 10%. On the same structures and one k-point, VASP differed from our DFT code by a mean 0.7% in both 173 reaction energies (0.01 eV) and 100 removal energies (0.03 eV). Lower structures can still have been missed. A rebuilt layer's shift of levels depends on the structure that its search ended in, which all the methods share. In 76 such layers a second search moved it by a mean 22% (0.24 eV) in r²SCAN+rVV10, and by up to 2 eV, with a change of sign. It moved 78 plain overlayers' shifts by a mean 4%, and seven of those by 0.05 to 0.5 eV.", "lowest_structure_in_r²SCAN+rVV10": "Back bonds broken in the cell: 9. Added atoms that lie beneath a neighbour, other than H on N, O or a halogen: 0. Atoms other than H, N, O, S and halogens that lie over 1.2 Å from the starting places that they best match: 3 Si (up to 2.2 Å). Still whole: 0 of the 7 HBr. New bonds among the surface's own atoms: 3 Si–N. These changes count from the rearranged start. Of the back bonds of the surface as it was first made it breaks fewer (none), so some may only undo that rearrangement.", "reaction_energies_eV (negative is downhill)": [{"reaction": "HBr(g) → HBr(surface, split or whole)", "mean_from_the_starting_surface": {"r²SCAN+rVV10": -3.42, "RPBE": -2.5, "rev-vdW-DF2": -3.11, "HSE06": -3.1}, "methods_on_its_sign": "they agree", "mean_from_4_to_7_in_the_cell": {"r²SCAN+rVV10": -3.34, "RPBE": -2.18, "rev-vdW-DF2": -3.01, "HSE06": -2.87}}], "taking_off_an_atom": {"about": "The energy to take one atom of the surface into the gas, alone or with ligands from within 5 Å. PET-MAD-S ranked up to 12 unlike atoms that have enough within that reach, mostly with only their own and the nearest others, and DFT relaxed what the easiest of those left behind. That had no further search, so each value is an upper bound on its reaction's energy in this cell. A lone atom was taken from a modified site. Bonds and moves are net changes, since a like atom can drop into the hole. Only these products were tried.", "from_this_surface": [{"leaves_as": "SiBr₄(g)", "its_unpaired_electrons_in_r²SCAN+rVV10": 0, "energy_eV": {"r²SCAN+rVV10": 8.99, "RPBE": 5.86, "rev-vdW-DF2": 8.24, "HSE06": 7.85}, "methods_on_the_sign": "they agree", "bonds_cut": {"Si–N": 3, "Si–Br": 3}, "net_bonds_gained_by_the_rest": {"Si–N": 1}, "its_ligands": "It had 1 of its 4 ligands, and took 3 from other atoms.", "atoms_tried": 2, "largest_move_of_the_rest_Å": 1.35}, {"leaves_as": "NH₃(g)", "its_unpaired_electrons_in_r²SCAN+rVV10": 0, "energy_eV": {"r²SCAN+rVV10": 6.56, "RPBE": 4.93, "rev-vdW-DF2": 5.92, "HSE06": 6.21}, "methods_on_the_sign": "they agree", "bonds_cut": {"Si–N": 2, "N–H": 2}, "net_bonds_gained_by_the_rest": {"Si–N": 2}, "its_ligands": "It had 1 of its 3 ligands, and took 2 from other atoms.", "atoms_tried": 12, "largest_move_of_the_rest_Å": 1.14}]}, "the_modified_layer": {"about": "All in r²SCAN+rVV10, as means over each group. For the surface's own atoms, two numbers are the values before and after the modification. Bonds are judged by distance. A back bond joins two of the starting surface's atoms, other than H and terminal groups, and counts as broken once it's 25% longer or another atom has gone into it. ICOHP (more negative for a stronger covalent bond, and not a bond energy) and the bond order ICOBI come from our DFT code's own, still provisional projection, and compare only between bonds of the same elements. Bader's charges are left out where their basins are in doubt. Löwdin's depend on the projection, and show only trends.", "added_atoms": [{"atoms": "7 Br, bonded to 1 Si", "height_over_those_Å": 1.98, "Bader_charge_e": -0.72, "Löwdin_charge_e": -0.19, "Br–Si": {"length_Å": 2.232, "ICOHP_eV": -6.74, "ICOBI": 0.88}}, {"atoms": "7 H, bonded to 1 N", "height_over_those_Å": 0.85, "Bader_charge_e": 0.42, "Löwdin_charge_e": 0.33, "H–N": {"length_Å": 1.014, "ICOHP_eV": -8.61, "ICOBI": 0.82}}], "lowest_and_highest_added_atom_over_the_starting_top_Å": [0.27, 1.54], "mean_distance_to_the_nearest_like_added_atom_Å": {"Br": 4.18, "H": 3.32}, "the_surface's_atoms": [{"atoms": "7 N, bonded to 1 H of the added atoms", "rise_Å": 0.01, "Bader_charge_e": [-2.34, -2.03], "change_of_Löwdin_charge_e": 0.01, "back_bonds_an_atom": {"before": 3.0, "kept": 2.0, "broken": 1.0}, "kept_back_bonds": {"to": "Si", "length_Å": [1.745, 1.699], "ICOHP_eV": [-8.03, -8.54], "ICOBI": [0.823, 0.828]}}, {"atoms": "7 Si, bonded to 1 Br of the added atoms", "rise_Å": 0.23, "Bader_charge_e": [3.09, 3.12], "change_of_Löwdin_charge_e": -0.1, "back_bonds_an_atom": {"before": 3.6, "kept": 2.7, "broken": 0.9, "new": {"N": 0.3}}, "kept_back_bonds": {"to": "N", "length_Å": [1.721, 1.716], "ICOHP_eV": [-8.58, -8.09], "ICOBI": [0.924, 0.803]}}], "broken_back_bonds_in_the_cell": 9}, "levels_eV": {"about": "The edges are the highest filled and lowest empty levels on the mesh, from the vacuum over the top face. The whole slab's are often states of its untreated back, so the upper half's take only levels with a third or more of their weight above about the starting slab's middle, and can jump by 1 eV or more as a level crosses that share. They are a thin slab's, which may be surface states, and aren't the bulk's ionisation energy or electron affinity.", "edges": {"r²SCAN+rVV10": {"before": {"whole_slab": [-6.38, -3.11], "upper_half": [-6.38, -3.11]}, "after": {"whole_slab": [-6.27, -3.02], "upper_half": [-6.27, -3.02]}}, "HSE06": {"before": {"whole_slab": [-6.97, -2.82], "upper_half": [-6.97, -2.82]}, "after": {"whole_slab": [-6.86, -2.7], "upper_half": [-6.86, -2.7]}}}, "rise_of_the_vacuum_level_over_the_held_atoms'_potential": {"r²SCAN+rVV10": -0.15, "RPBE": -0.15, "rev-vdW-DF2": -0.22, "HSE06": -0.15}}, "other_structures": {"others_that_r²SCAN+rVV10_relaxed_to_within_0.01_to_0.2_eV_a_cell": 5}, "structure": {"about": "Relaxed in r²SCAN+rVV10, in Cartesian Å, and without its 60 deepest atoms.", "cell": [[13.158, 0.0, 0.0], [-6.579, 11.395, 0.0], [0.0, 0.0, 27.0]], "added": ["Br 1.97 8.89 11.03", "Br 0.13 5.25 11.03", "Br 6.71 1.39 11.01", "Br 6.68 8.99 10.99", "Br 4.39 4.89 10.99", "Br 8.64 5.17 10.99", "Br -2.17 8.75 10.98", "H 4.64 1.95 9.81", "H 9.20 3.04 9.79", "H -3.88 10.56 9.79", "H 2.64 6.78 9.78", "H -2.03 5.74 9.78", "H -0.59 10.29 9.78", "H 5.99 6.57 9.76"], "others": ["N 8.79 0.02 9.16", "N 2.15 3.76 9.14", "Si 1.13 5.18 9.06", "Si 1.55 9.80 9.05", "N -4.39 7.65 9.05", "Si 7.72 9.02 9.03", "Si 7.76 1.39 9.02", "Si 3.87 3.99 9.01", "N -0.25 2.32 9.01", "Si -2.70 7.82 9.00", "Si 8.11 6.06 8.99", "N -4.47 10.42 8.97", "N 4.55 10.01 8.97", "N 8.75 2.74 8.93", "N 4.55 2.45 8.93", "N 2.18 6.50 8.92", "N 6.43 6.21 8.92", "N -2.01 6.28 8.92", "N -0.13 10.03 8.92", "Si 1.32 2.35 8.73", "Si 10.42 0.02 8.73", "N 4.39 0.00 7.65", "N -2.19 3.81 7.62", "Si -1.16 2.40 7.61", "N 4.39 7.59 7.61", "Si 5.07 9.20 7.61", "N 0.21 5.19 7.58", "N 1.97 8.98 7.58", "N 6.80 1.40 7.58", "N 4.37 4.81 7.57", "N 6.80 9.02 7.57", "Si 5.08 1.59 7.56", "N 8.56 5.20 7.56", "Si 2.68 7.40 7.56", "Si -1.51 5.38 7.56", "Si -3.91 11.21 7.56", "Si -1.15 10.01 7.56", "N -2.19 8.63 7.56", "Si 5.41 6.21 7.56", "Si 9.26 3.61 7.56", "N 2.01 1.41 7.50", "N 10.91 1.06 7.49", "N 2.19 11.39 6.12", "N 2.19 3.81 6.11", "Si 7.73 8.99 6.11", "Si 1.15 5.20 6.11", "Si 1.51 9.80 6.11", "N -4.39 7.60 6.11", "N -4.40 10.39 6.11", "Si 7.74 1.39 6.10", "Si 3.91 4.00 6.10", "N 4.63 2.42 6.10", "N 2.17 6.60 6.10", "Si -2.67 7.81 6.10", "Si 8.09 6.01 6.10", "N 8.74 2.80 6.10", "N -0.23 2.39 6.10", "N -1.95 6.22 6.10", "N 6.36 6.17 6.10", "N -0.22 9.99 6.10", "N 4.62 10.01 6.09", "Si 10.49 0.19 6.06", "Si 1.49 2.22 6.05"]}, "beyond_DFT": {"method": "The RPA is exact exchange and the random-phase approximation's correlation on PBEsol's orbitals, in our DFT code, as single points without spin on the r²SCAN+rVV10 structures, and rSE adds renormalised single excitations. The slabs have one shifted k-point, or 2×2 where that needed a large correction, and 10 Å or more of vacuum, and the response a cutoff of 200 eV, with our DFT code's own corrections for the mesh and that cutoff. A 2×2 mesh moved three such energies by at most 2%, and six with large corrections by 1 to 22% (about 0.02 eV at most). 400 eV moved three on Si(100) by about 1%. These values haven't been checked against measurements.", "k_mesh": "1×1", "reaction": "HBr(g) → HBr(surface, split or whole)", "mean_from_the_starting_surface_eV": {"RPA": -3.25, "RPA+rSE": -3.23}}, "run_times": ["r²SCAN+rVV10 relaxation of the starting surface in our DFT code, with other functionals' single points, 2 runs (123 atoms): 472 to 1,099 s each on 16 vCPUs (AMD EPYC, Intel Xeon).", "r²SCAN+rVV10 relaxations of a gas in our DFT code, with other functionals' single points, 3 runs (2 to 5 atoms): 56 to 320 s each on 8 vCPUs (AMD EPYC, Intel Xeon).", "relaxations with the treatment undone, on the learned potential PET-MAD-S (1.6): 49 s on 16 vCPUs (AMD EPYC 9755).", "HSE06 single points in our DFT code, from r²SCAN+rVV10's states, 2 runs (123 to 137 atoms): 32 to 81 s each on one H100.", "basin hopping on the learned potentials PET-MAD-XS and PET-MAD-S (1.6), 3 runs (137 atoms): 2,918 to 4,377 s each on 16 vCPUs (AMD EPYC, Intel Xeon).", "random changes to structures, with no calculation: 13 s on 4 vCPUs (AMD EPYC).", "relaxations with a learned potential, and not DFT, 2 runs (137 atoms): 1 to 21 s each on one shared H100.", "r²SCAN+rVV10 relaxations of a coverage's candidates in our DFT code, with other functionals' single points (137 atoms): 2,476 s on 16 vCPUs (AMD EPYC).", "r²SCAN+rVV10 relaxations of the surfaces that products leave behind, in our DFT code, with other functionals' single points (133 atoms): 1,700 s on 16 vCPUs (AMD EPYC).", "the RPA on PBEsol's orbitals, in our DFT code, 2 runs (123 to 137 atoms): 64 to 72 s each on one H100.", "the RPA on PBEsol's orbitals, in our DFT code (2 atoms): 13 s on one H200."]}